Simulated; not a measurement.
{"formula": "Rb2MnH5", "space_group": "P4/mmm", "property": "band gap", "method": {"name": "HSE06, without phonons or spin–orbit coupling", "program": "dft", "known_error": "In our tests on 44 magnetic insulators of 3d metals, HSE06 missed the measured gap, mostly an edge of absorption, by 0.7 eV on average, and was usually too wide."}, "notes": ["Whether the gap is direct is judged in the zone of the magnetic cell, which is twice as large as the crystal's primitive cell and folds its bands.", "The remaining notes are on the crystal's structure and ground state.", "r²SCAN can choose the wrong magnetic order, or give one to a crystal that really has none."], "structure": {"cell": {"a": 6.038, "c": 4.01}, "sites": [["Rb", "2e", 0, 0.5, 0.5], ["Mn", "1a", 0, 0, 0], ["H", "1b", 0, 0, 0.5], ["H", "4j", 0.1987, 0.1987, 0]], "relaxed_in": "r²SCAN", "starting_structure": "a calculated one, made by putting other elements into a structure from the Materials Project or the Crystallography Open Database and relaxing it with the learned potential PET-OMat"}, "values": {"band_gap_eV": 1.67, "gap_type": "direct", "least_direct_gap_eV": 1.67}, "ground_state": {"method": "r²SCAN", "program": "dft", "energy_above_hull_meV_per_atom": 16, "band_gap_eV": 0.64, "magnetic_order": "antiferromagnetic"}, "run_times": {"this_property": ["HSE06 single point (16 atoms, 32 k-points, spin-polarised): 17 s on 16 vCPUs (Intel Xeon)."]}}